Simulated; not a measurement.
{"material": "amorphous SiO₂/largely crystalline HfO₂ with an oxide layer of 50% Mg and 50% W, at 3.6×10¹⁴ cations/cm²", "family": "thinner and thicker dipole layers between amorphous silica and largely crystalline hafnia", "design": {"dopant": "Mg", "codopant": "W", "share": 50, "cations": 4}, "added_cations_1e14_per_cm2": {"Mg": 1.81, "W": 1.81}, "method": "Learned potentials made this structure. NEP89 quenched the two films, and PET-MAD relaxed them, and then, with every mass set to 25 u, melted the middle of the stack at 5000 K, held it at 3200 K for 4.5 ps, cooled it to 1400 K in 9 ps and then to 100 K, and relaxed it. r²SCAN at 500 eV (PAW, Γ point, dipole correction) then relaxed it for up to 12 steps, towards 0.12 eV/Å. Atoms tagged 0 stayed where the potentials put them, and those tagged 2 moved as one body. The undoped stacks' and crystalline oxides' values were calculated beforehand in the DFT code, with the same PAW files. A threshold shift is the vacuum step of a blank, which is the same stack with a layer of HfO₂, less this stack's. The blank's layer has as many cations as this one. What HSE06 adds to the blank is taken from a blank with eight. No cell was tested for whether bonds still join the silica to the hafnia.", "check_against_measurements": "At this dose the method failed its check. With La, Al and Y, mean shifts from the blank were 0.165 V off, where predicting no shift gives 0.166, though the three came out in the measured order. From the stack with no layer, which wasn't the check's zero, they were 0.05 V off. The measured values were interpolated or scaled from other doses, and the other elements and quantities are unchecked at this one. Measured with Mg alone, in other stacks: −0.2 V (Ritzenthaler et al., ICICDT 2015) and −0.5 V (Sato et al., VLSI Symposium 2008), both at unknown doses. No measured shift was compared for W.", "limits": "There is no silicon channel, gate metal or fixed charge, and the layer was put at the interface by hand. The potentials have no explicit long-range electrostatics. PET-MAD's energies favour large dipoles more than r²SCAN's do, so it probably exaggerates differences between layers. The slab's free faces can set its gap. The melt's height is fixed by an assumed volume for each oxide, which the added thickness mostly repeats.", "note": "This is one small glass. Its step scatters from glass to glass by 0.6 to 1.2 V, depending on the layer, so only the mean of many is a prediction. A state's shares are as the DFT code divides it among the atoms, and another division would give other shares.", "zero_of_the_shifts": "The blank only adds HfO₂ to HfO₂, which should shift nothing, yet its vacuum step lies 0.21 ± 0.05 V from that of the stack with no layer, for an unknown cause. So the zero of these shifts is unsure by about that much, and those from the blank were mostly more negative than the measured ones.", "threshold_shift_of_all_cells_V": {"mean": -0.209, "standard_error": 0.069, "cells": 128, "mean_from_the_stack_with_no_layer": 0.004}, "r2SCAN": {"vacuum_step_hafnia_less_silica_eV": 0.172, "slab_gap_eV": 3.03, "highest_filled_state_shares": {"O": 0.95, "Si": 0.0, "Hf": 0.05, "W": 0.0, "Mg": 0.0}, "lowest_empty_state_shares": {"O": 0.37, "Si": 0.0, "Hf": 0.08, "W": 0.55, "Mg": 0.0}, "threshold_shift_V": -1.158, "largest_force_left_eV_per_angstrom": 0.115, "dopants": {"Mg": {"effective_coordination_number": 4.31, "oxygen_bond_angstrom": 2.02, "share_of_its_oxygens_on_Si": 0.25, "share_of_its_oxygens_on_Hf": 0.75}, "W": {"effective_coordination_number": 4.16, "oxygen_bond_angstrom": 1.806, "share_of_its_oxygens_on_Si": 0.22, "share_of_its_oxygens_on_Hf": 0.44}}, "Si_O_Si_bridges": 44, "oxygens_on_one_Si": 7, "O_O_bonds": 0}, "structure_from_the_learned_potentials": {"cell_angstrom": [10.5, 10.5, 28.0], "elements": "O O Si O O O O O O Si Si O Si Si Si O O O Si O O O Si O O O Si Si O O Si O O O Si O Si O O Si O O O O O Si O Si O Si Si O O Si Si Si O O O O O Si O O O O Si Si O O O O Hf Hf O Hf O O Hf O Hf O O Hf Hf O Hf O Hf O O O O O O Hf O O O O O Hf O Hf O O Hf Hf O O Hf O O O O O O O O O Hf O O O O Hf O O Hf Hf Hf O O Hf O Hf Hf O O O O O Hf O O O O O W O W O Mg Mg O O", "tags": "100001000111110101000100000111101001000111011101100111001001000100101010111212121111222121222211111122111121212122212122121122121111222222221122111111111111", "positions_angstrom": [[5.227, 4.254, 10.165], [2.27, 1.735, 8.395], [4.449, 5.534, 6.197], [8.019, 7.15, 5.205], [8.524, 3.012, 6.429], [8.299, 9.842, 14.139], [5.318, 6.712, 5.456], [0.569, 9.319, 8.645], [6.514, 10.289, 7.695], [2.518, 0.646, 9.625], [3.357, 7.151, 11.926], [5.822, 8.716, 9.736], [8.645, 9.62, 12.611], [0.863, 8.699, 11.432], [6.81, 8.898, 8.512], [1.158, 4.872, 13.501], [5.598, 1.404, 5.832], [8.34, 9.043, 9.129], [6.651, 0.181, 6.097], [6.735, 7.722, 7.402], [9.37, 0.597, 7.848], [1.103, 10.343, 10.796], [8.494, 4.187, 7.542], [1.124, 5.967, 8.32], [9.398, 8.479, 6.896], [2.342, 7.92, 7.174], [1.857, 1.486, 6.807], [10.073, 3.603, 10.103], [3.289, 1.254, 10.842], [3.322, 6.272, 13.269], [0.088, 1.061, 11.549], [7.057, 4.287, 8.242], [3.44, 4.035, 12.098], [2.818, 5.676, 6.103], [5.484, 4.293, 8.587], [10.057, 8.79, 12.343], [4.62, 2.615, 6.33], [8.17, 0.663, 5.66], [8.886, 5.684, 7.126], [5.844, 8.855, 11.352], [0.549, 7.491, 10.398], [7.36, 8.92, 11.883], [1.88, 10.378, 6.575], [4.9, 7.61, 11.8], [9.087, 0.494, 11.764], [1.318, 6.136, 9.935], [4.791, 5.529, 7.792], [2.747, 4.743, 13.421], [5.104, 10.181, 11.844], [1.972, 9.331, 7.808], [1.638, 6.504, 6.854], [0.198, 2.14, 10.351], [2.318, 8.418, 12.075], [4.969, 3.769, 11.693], [9.27, 1.555, 6.525], [6.573, 7.714, 5.783], [2.81, 6.331, 10.581], [0.367, 1.914, 6.248], [4.869, 4.063, 5.597], [5.303, 2.227, 12.012], [4.868, 2.918, 7.931], [9.285, 6.987, 6.243], [3.149, 9.836, 8.8], [7.519, 3.331, 17.754], [9.59, 3.572, 8.57], [6.321, 9.27, 5.31], [4.239, 0.991, 12.187], [9.541, 9.507, 8.152], [10.381, 2.93, 15.148], [3.066, 2.214, 6.01], [0.587, 4.793, 10.478], [0.346, 6.641, 5.852], [5.157, 9.582, 18.685], [8.368, 10.064, 18.629], [6.735, 5.8, 19.05], [3.2, 0.737, 21.258], [10.227, 0.378, 19.132], [8.45, 9.828, 20.779], [4.807, 5.573, 18.427], [6.699, 7.423, 22.793], [1.095, 1.251, 14.78], [8.796, 4.744, 13.87], [5.641, 10.318, 16.797], [0.079, 8.548, 15.875], [10.2, 5.984, 21.269], [3.196, 4.61, 22.743], [8.453, 3.32, 22.366], [2.983, 5.607, 19.144], [4.951, 8.571, 22.363], [8.228, 6.387, 11.715], [1.451, 7.1, 20.977], [4.949, 1.855, 20.972], [4.95, 7.102, 20.975], [3.198, 9.861, 22.726], [6.135, 4.589, 12.538], [8.537, 4.891, 18.609], [9.246, 4.781, 16.703], [2.144, 2.593, 18.287], [5.039, 2.164, 15.881], [10.014, 3.249, 18.643], [10.198, 7.422, 22.792], [3.2, 5.984, 21.269], [6.922, 8.705, 18.792], [1.58, 0.579, 18.171], [4.109, 6.152, 16.581], [8.97, 9.05, 16.992], [6.699, 5.987, 21.266], [9.383, 2.563, 16.858], [10.204, 2.17, 22.786], [4.072, 7.954, 18.236], [8.45, 8.574, 22.364], [1.758, 9.072, 17.278], [8.455, 4.579, 20.786], [1.454, 1.854, 20.967], [1.446, 9.826, 20.779], [4.765, 3.67, 17.889], [6.702, 9.866, 22.735], [1.6, 6.985, 15.887], [4.956, 9.827, 20.78], [10.205, 4.612, 22.744], [1.251, 4.386, 18.686], [3.2, 2.167, 22.793], [0.181, 0.976, 16.68], [2.628, 1.244, 16.158], [4.946, 4.576, 20.787], [4.95, 3.32, 22.368], [6.602, 0.748, 19.137], [6.701, 4.613, 22.737], [3.291, 3.174, 16.502], [6.144, 1.962, 17.488], [0.106, 5.194, 15.209], [3.438, 0.323, 18.995], [8.449, 7.103, 20.975], [10.202, 0.735, 21.26], [6.7, 2.173, 22.789], [1.45, 8.57, 22.364], [6.7, 0.737, 21.261], [3.203, 7.42, 22.795], [10.2, 9.864, 22.734], [8.452, 1.854, 20.973], [3.283, 3.912, 14.68], [3.817, 8.788, 15.402], [1.453, 3.319, 22.365], [1.45, 4.575, 20.784], [8.775, 3.705, 11.116], [3.496, 0.854, 13.579], [10.258, 5.827, 19.127], [1.577, 4.539, 16.696], [7.971, 4.838, 12.345], [9.809, 7.004, 14.994], [3.108, 7.745, 16.595], [7.973, 1.02, 16.922], [4.248, 0.368, 15.358], [7.506, 9.902, 15.842], [0.72, 9.856, 14.596], [0.787, 1.609, 12.835]]}, "structure_after_r2SCAN": {"cell_angstrom": [10.5, 10.5, 28.0], "elements": "O O Si O O O O O O Si Si O Si Si Si O O O Si O O O Si O O O Si Si O O Si O O O Si O Si O O Si O O O O O Si O Si O Si Si O O Si Si Si O O O O O Si O O O O Si Si O O O O Hf Hf O Hf O O Hf O Hf O O Hf Hf O Hf O Hf O O O O O O Hf O O O O O Hf O Hf O O Hf Hf O O Hf O O O O O O O O O Hf O O O O Hf O O Hf Hf Hf O O Hf O Hf Hf O O O O O Hf O O O O O W O W O Mg Mg O O", "tags": "100001000111110101000100000111101001000111011101100111001001000100101010111212121111222121222211111122111121212122212122121122121111222222221122111111111111", "positions_angstrom": [[5.317, 4.276, 10.165], [2.27, 1.735, 8.395], [4.449, 5.534, 6.197], [8.019, 7.15, 5.205], [8.524, 3.012, 6.429], [8.348, 9.976, 14.024], [5.318, 6.712, 5.456], [0.569, 9.319, 8.645], [6.514, 10.289, 7.695], [2.529, 0.641, 9.635], [3.45, 7.154, 11.88], [5.812, 8.803, 9.73], [8.707, 9.684, 12.524], [0.951, 8.723, 11.42], [6.81, 8.898, 8.512], [1.336, 4.915, 13.411], [5.598, 1.404, 5.832], [8.341, 9.03, 9.117], [6.651, 0.181, 6.097], [6.735, 7.722, 7.402], [9.37, 0.597, 7.848], [1.201, 10.378, 10.75], [8.494, 4.187, 7.542], [1.124, 5.967, 8.32], [9.398, 8.479, 6.896], [2.342, 7.92, 7.174], [1.857, 1.486, 6.807], [10.116, 3.615, 10.095], [3.383, 1.248, 10.801], [3.494, 6.278, 13.219], [0.148, 1.088, 11.508], [7.057, 4.287, 8.242], [3.576, 4.027, 12.049], [2.818, 5.676, 6.103], [5.484, 4.293, 8.587], [10.143, 8.87, 12.311], [4.62, 2.615, 6.33], [8.17, 0.663, 5.66], [8.886, 5.684, 7.126], [5.895, 8.887, 11.351], [0.614, 7.51, 10.399], [7.431, 8.948, 11.81], [1.88, 10.378, 6.575], [4.992, 7.6, 11.733], [9.14, 0.516, 11.61], [1.362, 6.145, 9.935], [4.791, 5.529, 7.792], [2.918, 4.748, 13.368], [5.132, 10.162, 11.942], [1.972, 9.331, 7.808], [1.638, 6.504, 6.854], [0.288, 2.17, 10.316], [2.416, 8.43, 12.03], [5.115, 3.766, 11.692], [9.27, 1.555, 6.525], [6.573, 7.714, 5.783], [2.867, 6.332, 10.548], [0.367, 1.914, 6.248], [4.869, 4.063, 5.597], [5.419, 2.207, 11.96], [4.868, 2.918, 7.931], [9.285, 6.987, 6.243], [3.149, 9.836, 8.8], [7.96, 3.394, 17.753], [9.59, 3.572, 8.57], [6.321, 9.27, 5.31], [4.307, 1.024, 12.161], [9.541, 9.507, 8.152], [10.853, 3.004, 15.148], [3.066, 2.214, 6.01], [0.629, 4.806, 10.463], [0.346, 6.641, 5.852], [5.595, 9.699, 18.656], [8.812, 10.18, 18.582], [7.186, 5.899, 18.999], [3.662, 0.876, 21.204], [10.668, 0.521, 19.065], [8.912, 9.968, 20.726], [5.274, 5.618, 18.39], [7.161, 7.563, 22.739], [1.508, 1.281, 14.701], [8.956, 4.735, 13.916], [6.042, 10.438, 16.758], [0.548, 8.623, 15.904], [10.662, 6.124, 21.216], [3.658, 4.75, 22.689], [8.916, 3.459, 22.312], [3.45, 5.724, 19.081], [5.414, 8.711, 22.31], [8.376, 6.42, 11.819], [1.914, 7.24, 20.923], [5.411, 1.995, 20.919], [5.413, 7.242, 20.921], [3.66, 10.0, 22.672], [6.271, 4.564, 12.555], [8.977, 4.961, 18.579], [9.646, 4.82, 16.655], [2.572, 2.698, 18.216], [5.432, 2.26, 15.786], [10.465, 3.361, 18.616], [10.661, 7.562, 22.738], [3.662, 6.123, 21.216], [7.363, 8.833, 18.742], [2.037, 0.658, 18.116], [4.612, 6.245, 16.521], [9.405, 9.156, 16.947], [7.161, 6.126, 21.213], [9.838, 2.62, 16.846], [10.666, 2.31, 22.732], [4.515, 8.086, 18.173], [8.912, 8.714, 22.311], [2.23, 9.161, 17.225], [8.917, 4.718, 20.733], [1.916, 1.994, 20.914], [1.908, 9.966, 20.725], [5.2, 3.738, 17.821], [7.164, 10.006, 22.682], [2.092, 7.072, 15.83], [5.418, 9.967, 20.726], [10.667, 4.752, 22.69], [1.702, 4.501, 18.667], [3.662, 2.306, 22.739], [0.625, 1.014, 16.609], [3.046, 1.288, 16.147], [5.408, 4.716, 20.733], [5.412, 3.459, 22.314], [7.05, 0.876, 19.072], [7.163, 4.753, 22.684], [3.688, 3.224, 16.46], [6.576, 2.051, 17.403], [0.517, 5.263, 15.248], [3.897, 0.462, 18.943], [8.911, 7.243, 20.922], [10.664, 0.875, 21.206], [7.162, 2.312, 22.735], [1.912, 8.71, 22.31], [7.162, 0.877, 21.207], [3.665, 7.56, 22.742], [10.662, 10.004, 22.681], [8.914, 1.994, 20.919], [3.478, 3.909, 14.606], [4.297, 8.867, 15.314], [1.915, 3.459, 22.312], [1.912, 4.715, 20.731], [8.854, 3.72, 11.139], [3.553, 0.982, 13.571], [10.704, 5.937, 19.054], [1.998, 4.679, 16.681], [8.114, 4.855, 12.412], [10.236, 7.077, 15.045], [3.6, 7.82, 16.526], [8.397, 1.106, 16.838], [4.646, 0.451, 15.308], [7.878, 9.956, 15.829], [1.046, 9.889, 14.537], [0.821, 1.587, 12.816]]}, "run_times": ["melt and quench of 2 cells with the learned potential PET-MAD, 64 runs (156 atoms): 2,168 to 6,032 s each on 4 vCPUs (AMD EPYC, Intel Xeon).", "r²SCAN relaxation, 128 runs (156 atoms): 76 to 901 s each on 16 vCPUs (AMD EPYC, Intel Xeon).", "HSE06 single point, 4 runs (156 atoms): 387 to 695 s each on 16 vCPUs (AMD EPYC)."]}